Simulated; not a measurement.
{"formula": "Y5SnGe2", "space_group": "I4/mcm", "property": "a calculation that gave no result", "of": {"calculation": "magnetocrystalline anisotropy", "settings": {"functional": "r2SCAN", "self-consistent": false}}, "method": {"name": "magnetocrystalline anisotropy, for the crystal as relaxed in r²SCAN", "program": "dft"}, "caution": "The crystal's structure or ground state is in some doubt; see the notes after the results.", "structure": {"cell": {"a": 7.9, "c": 13.57}, "sites": [["Y", "4c", 0, 0, 0], ["Y", "16l", 0.1559, 0.6559, 0.1411], ["Sn", "4a", 0, 0, 0.25], ["Ge", "8h", 0.3505, 0.8505, 0]], "relaxed_in": "r²SCAN", "starting_structure": "a calculated one from the Alexandria database"}, "ground_state": {"method": "r²SCAN", "program": "dft", "energy_above_hull_meV_per_atom": 31, "magnetic_order": "ferromagnetic", "kind_of_order_is_decided_in_this_method": false}, "notes_on_the_results": {"notes": ["The anisotropy is not settled, since the spins' response to spin–orbit coupling could not be solved.", "The remaining notes are on the crystal's structure and ground state.", "The magnetic order is undecided, since the lowest states are too close to rank with confidence. DFT often gives a metal weak moments that the real one lacks, so this one's may not be real."]}, "run_times": {"this_calculation": ["r²SCAN single point with force-theorem magnetic anisotropy, stopped by an error (16 atoms, 5×5×5 k-mesh, spin-polarised): 66 s on 16 vCPUs (AMD EPYC)."]}}